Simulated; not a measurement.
{"formula": "K2Fe(CO3)2", "space_group": "C2/m", "property": "electric field gradients and quadrupole couplings", "method": {"name": "r²SCAN+U (U = 2.5 eV on Fe)", "program": "dft", "known_error": "In our tests on 74 crystals, none a known magnet or with a U, 83 quadrupole couplings lay typically 10% from the measured ones, but small ones can be far off, and in four salts with nearly degenerate d orbitals Fe's Mössbauer splittings were mostly 1.6 to 3 times too large."}, "notes": ["The gradients are for atoms at rest. Vzz is the tensor's principal value of largest size. A coupling is the size of eQVzz/h, for the isotope's tabulated quadrupole moment Q (Stone, IAEA, INDC(NDS)-0833, 2021). A site's number counts its element's sites in the structure's order.", "The gradients are those of the magnetic state, whose order, uneven filling of the orbitals or slight distortion can give a site a gradient or an asymmetry that the structure's symmetry forbids. Where it makes a site's atoms differ, the largest is given. An NQR line leaves out the hyperfine field of that order, which would split it.", "The remaining notes are on the crystal's structure and ground state.", "In our tests on oxides, the gap in r²SCAN with a U missed measured ones by 0.5 eV on average, and was about as often too wide as too narrow.", "r²SCAN+U can choose the wrong magnetic order, or give one to a crystal that really has none.", "With a U, an order of the d orbitals can distort a crystal far more than it really does."], "caution": "Some of these results are doubtful; see the notes after them.", "values": {"sites": {"K": {"Vzz_1e21_V_per_m2": 2.04, "asymmetry": 0.03, "Vzz_axis": "at 71° to its shortest bond (to O)", "isotope": "39K", "quadrupole_coupling_size_MHz": 2.97, "highest_NQR_line_MHz": 1.48}, "Fe": {"Vzz_1e21_V_per_m2": -17.2, "asymmetry": 0.84}, "C": {"Vzz_1e21_V_per_m2": 2.9, "asymmetry": 0.06}, "O1": {"Vzz_1e21_V_per_m2": 13.2, "asymmetry": 1.0, "isotope": "17O", "quadrupole_coupling_size_MHz": 8.15, "highest_NQR_line_MHz": 2.16}, "O2": {"Vzz_1e21_V_per_m2": -13.3, "asymmetry": 0.94, "isotope": "17O", "quadrupole_coupling_size_MHz": 8.23, "highest_NQR_line_MHz": 2.2}}}, "structure": {"cell": {"a": 9.026, "b": 5.229, "c": 6.498, "beta": 118.85}, "sites": [["K", "4i", 0.2112, 0, 0.6299], ["Fe", "2a", 0, 0, 0], ["C", "4i", 0.4024, 0, 0.2162], ["O", "4i", 0.2619, 0, 0.2244], ["O", "8j", 0.0259, 0.2863, 0.7803]], "relaxed_in": "r²SCAN+U (U = 2.5 eV on Fe)", "starting_structure": "a calculated one, made by putting other elements into a structure from the Materials Project or the Crystallography Open Database and relaxing it with the learned potential PET-OMat"}, "ground_state": {"method": "r²SCAN+U", "program": "dft", "energy_above_hull_meV_per_atom": 0, "magnetic_order": "antiferromagnetic"}, "notes_on_the_results": {"notes": ["Where the asymmetry is near 1, Vzz's sign and axis say little.", "The remaining notes are on the crystal's structure and ground state.", "The crystal's relaxation began in space group R-3m with 11 atoms in the primitive cell, and didn't keep that symmetry.", "The electrons with a U may settle in several states, and this is the lowest that a search found in this cell."]}, "run_times": {"this_property": ["r²SCAN+U single point with electric field gradients (22 atoms, 144 k-points, spin-polarised): 25 s on 16 vCPUs (Intel Xeon)."]}}